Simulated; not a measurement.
{"formula": "Mn3Ga", "space_group": "P6_3/mmc", "property": "Bader charges", "method": {"name": "r²SCAN, with Bader's analysis of the density", "program": "our DFT code", "known_error": "In our tests on over 100 crystals, our DFT code's and VASP's mean charges of an element differed by 0.01 e in the median, and by about 0.3 e at most, in perchlorates, where our DFT code's match a calculation with all the electrons."}, "notes": ["Sites are numbered by element in the order of the structure's list, and are given only where an element's atoms differ by 0.05 e or more.", "A range is over the atoms of one site, which the magnetic order or its distortion makes unlike.", "A Bader charge is not an oxidation state: in a salt it's usually smaller, and in an alloy it also counts how the atoms share the space.", "Our own script averages the atoms' charges, and gives any maximum of the density on a bond between two like atoms of a non-metal or metalloid to those atoms.", "Electrons between the atoms, as in an electride, count as an atom's unless the density has a maximum there.", "The remaining notes are on the crystal's structure and ground state.", "r²SCAN can give a metal moments that are too large, or that the real one lacks, and can choose the wrong order.", "r²SCAN's large moments on Mn made several metals' volumes over 5% too large in our tests."], "caution": "The crystal's structure or ground state is in some doubt; see the notes after the results.", "values": {"mean_charges_e": {"Mn": 0.21, "Ga": -0.62}, "charges_of_unlike_sites_e": {"Mn": {"from": 0.12, "to": 0.25}}, "mean_basin_volumes_Å3": {"Mn": 13.7, "Ga": 17.1}}, "structure": {"cell": {"a": 5.526, "c": 4.394}, "sites": [["Mn", "6h", 0.8334, 0.6668, 0.25], ["Ga", "2c", "1/3", "2/3", 0.25]], "relaxed_in": "r²SCAN", "starting_structure": "a calculated one from the Materials Project"}, "ground_state": {"method": "r²SCAN", "program": "our DFT code", "energy_above_hull_meV_per_atom": 0, "magnetic_order": "ferrimagnetic"}, "notes_on_the_results": {"notes": ["The remaining notes are on the crystal's structure and ground state.", "A non-collinear magnetic order, of which none was calculated, is likely to be lower.", "In its magnetic order, a distortion strains the crystal by up to 2.4% and shifts atoms by up to 0.09 Å, which is averaged out in the structure that is given."]}, "run_times": {"this_property": ["Our DFT code, r²SCAN single point with Bader charges (8 atoms, 1,100 k-points, spin-polarised): 28 s on 16 vCPUs (AMD EPYC)."]}}